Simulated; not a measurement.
{"formula": "GaAs", "space_group": "F-43m", "property": "point defect", "of": {"defect": "I on As's site"}, "method": {"name": "r²SCAN supercell at one k-point, searched from several starting structures in PBEsol, corrected for its size, and set against HSE06's band edges, with the energies of the states that are stable or nearly so from a larger supercell of 128 atoms", "program": "VASP 6.6.1, with our DFT code for the band edges and the permittivity, and pydefect 0.10.1 for the correction", "known_error": "This sort of defect wasn't checked systematically, but donors' levels deeper than 0.1 eV were 0.4 eV from measured ones on average, and anion vacancies' 0.6 eV; formation energies were 0.5 eV off for Schottky and Frenkel pairs, nearly all in halides, and a like calculation of neutral oxygen vacancies was 0.8 eV off; those tests had no larger supercell."}, "caution": "Some of these results are doubtful; see the notes after them.", "structure": {"cell": {"a": 5.666}, "sites": [["Ga", "4a", 0, 0, 0], ["As", "4c", 0.25, 0.25, 0.25]], "relaxed_in": "r²SCAN", "starting_structure": "a measured one from the Crystallography Open Database"}, "values": {"host_band_gap_eV": 1.35, "stable_charges": [2, 1, 0], "transition_levels": [{"charges": "+2/+1", "above_valence_band_eV": 1.33, "below_conduction_band_eV": 0.02, "kind": "shallow donor"}, {"charges": "+1/0", "above_valence_band_eV": 1.33, "below_conduction_band_eV": 0.02}], "formation_energy_with_fermi_level_at_valence_band_top_eV": {"+2": 0.66, "+1": 1.99, "0": 3.33, "-1": 5.66, "-2": 6.86}, "formation_energy_with_fermi_level_in_mid_gap_eV": 2.01, "growth_for_these_energies": {"favours_the_defect": "most", "chemical_potentials_from_elements_at_0_K_eV": {"I": -1.06, "As": -0.91}, "in_equilibrium_with": ["elemental Ga", "I₂ gas at 1000 K and 1 bar"]}}, "ground_state": {"method": "r²SCAN", "program": "our DFT code", "energy_above_hull_meV_per_atom": 0, "magnetic_order": "none"}, "notes_on_the_results": {"notes": ["Charges from +2 to −2 were calculated, in a supercell of 54 atoms whose images lie 12.0 Å apart. There, at one mean-value k-point, away from Γ, VASP relaxed 21 defect structures with PBEsol, and then, with r²SCAN, the best at each charge that the defect held. A relaxation stops, often at its first step in the second functional, once it is predicted to gain under 4 meV more in the first or 8 meV in the second, and that gain is counted. One that runs out of steps may have up to 50 meV left. The size correction (after Kumagai and Oba) uses a static permittivity of 13.6.", "Aligned by the mean electrostatic potential, HSE06's valence-band top lies 0.16 eV below r²SCAN's, and its conduction-band bottom 0.25 eV above r²SCAN's, whose gap is 0.94 eV with the supercell's settings. Unless it is said below, a deep level stays put while those edges move, so its depth changes by that edge's shift.", "With r²SCAN, VASP also relaxed the states that are stable or nearly so in a larger supercell, of 128 atoms whose images lie 16.0 Å apart, and corrected them likewise. That changed their energies by −0.04 eV at +2, −0.05 eV at +1 and −0.03 eV at 0. The results include those changes, while the structures and any other state's energy are the first cell's. Counting from the valence-band top, the first cell alone gave (+2/0) at 1.33 eV.", "The level (+2/+1) is shallow: no deeper state of its electron was found by a search that began in PBEsol, and a hydrogen-like model with a calculated band mass of 0.072 free-electron masses binds it by roughly 0.021 eV. No negative state was found to be stable in the gap (though the crossing (0/−2) lies only 0.42 eV inside the conduction band).", "At a charge of +2, it has 4 Ga at 2.80 to 2.86 Å, where As had 4 Ga at 2.45 Å. At a charge of 0, it has 3 Ga at 2.79 Å, where As had 4 Ga at 2.45 Å (of which 1 Ga is now 3.78 Å away), and one Ga atom has moved 1.6 Å away from the defect's site.", "I₂ is taken as no richer than at 1000 K and 1 bar, and all else is at 0 K. The supercell's shape and volume were held, and the strain around this I reaches its images, so the formation energies may be too high or too low.", "At a charge of −1, where it isn't stable, the last carriers may be the band's own, which only so small a cell holds near the defect. Only the nearest neighbours are listed, so longer bonds may be left out.", "The functionals r²SCAN, HSE06 and DD-RSH-CAM agree that this defect can turn positive (a donor level), and that it is stable at a charge of +2, +1 and 0. A level counts here however deep it is, and needn't dope the crystal. Of the levels that can be compared, (+1/0) differs most: r²SCAN, HSE06 and DD-RSH-CAM put it 99%, 100% and 100% of the way up their gaps, and differ by 1% of the gap. In HSE06 and DD-RSH-CAM it is taken as shallow, with a hydrogen-like model's depth. These results aren't independent: each hybrid starts from r²SCAN's structures and spins and tries no other charge, and r²SCAN takes HSE06's band edges.", "The remaining notes are on the crystal's structure and ground state.", "At its size, the gap in r²SCAN is typically 20 to 40% too narrow, by our tests, and can be under half the real one."]}, "run_times": {"this_property": ["Our DFT code, r²SCAN single point (2 atoms, 6×6×6 k-mesh): 3 s on 4 vCPUs (AMD EPYC).", "Our DFT code, HSE06 single point with band energies (2 atoms, 7×7×7 k-mesh, bands at 1 k-point): 8 s on 16 vCPUs (AMD EPYC).", "Our DFT code, r²SCAN single point with band energies (2 atoms, 7×7×7 k-mesh, bands at 4 k-points): 4 s on 4 vCPUs (AMD EPYC).", "Our DFT code, r²SCAN DFPT Γ-point phonons, permittivity and Born charges with their ground state (2 atoms, 8×8×8 k-mesh, further k-points of its own for the field's response): 16 s on 4 vCPUs (Intel Xeon).", "pydefect, finite-size charge corrections, 24 runs: 2 to 3 s each on 4 vCPUs (AMD EPYC), summing to 58 s.", "Its runs, timed or not, include those on the perfect crystal, and any on an element, but not those behind its hull of competing phases."]}}